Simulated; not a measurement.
{"molecule": "W(CO)2(N2)", "what": "The cross section and rate for the ionisation of dicarbonyl(dinitrogen)tungsten by electrons, with its polarisability, in the gas", "formula": "C2N2O2W", "ligands": {"CO": "carbonyl", "N2": "dinitrogen"}, "about": "Each species is calculated as one molecule in vacuum, in its lowest form found. Molecules are chosen to fill series, and some have never been made.", "series": ["The ions of M(CO)2(N2), in the gas", "The ions of W(CO)2L (L neutral), in the gas", "The ions of W(CO)ₙ(N2), in the gas"], "method": {"structure": "The lowest form found of the neutral, a singlet, from starts that the learned potential OrbMol-v2 proposed. It was relaxed in ωB97X-D3(BJ), in PySCF.", "cross_section": "The binary-encounter-Bethe (BEB) model of Kim and Rudd (Phys. Rev. A 50, 3954), a formula with no fitted constant, on the binding and kinetic energies of Hartree–Fock orbitals from PySCF 2.15.1. Those are in def2-TZVP. The level with the largest share (100%) of the orbital that ωB97X-D3(BJ)'s ion lacks is moved to ωB97M-V's vertical ionisation energy, as is any that lies above that, and the others keep Hartree–Fock's energies, which are often too deep. The rates depend strongly on those levels, so they're rougher than the peak. It's the total over all the ions that a collision gives, but leaves out excitation followed by autoionisation. Orbitals of like energies are listed together. Atoms beyond Ne have that basis uncontracted, and SBKJC core potentials, after Huo and Kim (Chem. Phys. Lett. 319, 576). Ionisation from those cores is left out.", "on_G₀W₀'s_levels": "The same sum, on ωB97X-D3(BJ)'s orbitals in that basis, with their binding energies from PySCF's G₀W₀ (density-fitted, by analytic continuation), and with no level moved. Each estimates a band of the photoelectron spectrum, without spin–orbit coupling, though beyond about 20 eV a real band often breaks up into satellites. Levels that DFT puts deeper than 40 eV only keep DFT's energies, and are marked so. A level's make-up is Löwdin's, in the free atoms' orbitals.", "dipole_and_polarisability": "ωB97M-V without its VV10 term, in PySCF, with all electrons in x2c-TZVPPall and diffuse functions. The polarisability is the electronic part alone, from the dipole in small static fields."}, "checks_against_measurements": ["On 1 measured peak cross section of a transition metal's compound, BEB on Hartree–Fock's levels is off by 0.30 Å² (2.0%), but that is too few to judge. BEB on G₀W₀'s levels is off by 9.7%.", "The rates, and the cross sections away from the peak, aren't checked.", "On 23 measured first photoelectron bands of transition metals' compounds (mostly closed shells), G₀W₀ is off by a mean of 0.25 eV (2.6%) and at most 0.7 eV, which passes the limit of 5% that was set beforehand. Their deeper levels aren't checked.", "On 16 measured polarisabilities (of hydrides, halides, three metallocenes and OsO4), ωB97M-V is off by a mean of 0.31 Å³ (3.6%), which passes the limit of 6% that was set beforehand, as do its trends. It had no case like this one, so this counts as unchecked."], "vertical_ionisation_energy_eV": {"ωB97M-V": 7.47, "PBE0-D3(BJ)": 7.76, "r²SCAN-D4": 7.83, "B2GP-PLYP-D3(BJ)": 7.89, "CCSD(T)": 7.75}, "Hartree–Fock_orbitals_[binding_eV,kinetic_eV,electrons]": [[7.8, 41.4, 2, "moved to the ionisation energy"], [7.9, 41.8, 2], [8.1, 41.8, 2], [15.5, 54.6, 2], [15.9, 51.8, 4], [16.2, 50.0, 4], [16.9, 50.4, 2], [17.5, 43.5, 4], [18.1, 56.1, 2], [20.4, 67.7, 2], [20.8, 63.3, 2], [23.1, 60.5, 2], [39.1, 76.4, 4], [40.0, 68.5, 2], [52.5, 48.6, 6], [92.2, 36.1, 2], [308.3, 436.2, 4], [427.1, 602.1, 4], [560.2, 794.4, 4]], "BEB_cross_section_Å²": {"8 eV": 0.133, "10 eV": 1.33, "12 eV": 2.46, "15 eV": 3.81, "20 eV": 6.29, "30 eV": 10.4, "50 eV": 13.9, "70 eV": 14.8, "100 eV": 14.6, "200 eV": 12.0, "500 eV": 7.25, "1000 eV": 4.45}, "its_peak": {"eV": 78, "Å²": 14.9}, "BEB_rate_coefficient_for_Maxwellian_electrons_m³_per_s": {"kT = 2 eV": {"value": 1.3e-15, "with_the_methods'_highest_and_lowest_ionisation_energies": [1.2e-15, 1.3e-15]}, "kT = 3 eV": {"value": 6.5e-15, "with_the_methods'_highest_and_lowest_ionisation_energies": [6e-15, 6.5e-15]}, "kT = 5 eV": {"value": 2.9e-14, "with_the_methods'_highest_and_lowest_ionisation_energies": [2.7e-14, 2.9e-14]}, "kT = 10 eV": {"value": 1.2e-13, "with_the_methods'_highest_and_lowest_ionisation_energies": [1.1e-13, 1.2e-13]}}, "on_G₀W₀'s_levels": {"G₀W₀_levels_[binding_eV,kinetic_eV,electrons,make-up]": [[7.4, 43.6, 2, "69% W 5d"], [7.6, 44.4, 2, "66% W 5d"], [7.8, 45.1, 2, "64% W 5d, 25% O 2p"], [13.8, 55.7, 2, "58% O 2p, 22% C 2p"], [14.3, 52.3, 8, "52% O 2p, 27% C 2p"], [14.8, 50.8, 2, "48% O 2p, 31% C 2p"], [15.1, 56.2, 2, "55% N 2p, 30% N 2s"], [15.8, 45.0, 4, "88% N 2p"], [17.5, 67.1, 2, "45% O 2p, 23% C 2s"], [17.8, 61.7, 2, "34% O 2p, 28% C 2s"], [19.6, 60.5, 2, "42% N 2s, 42% N 2p"], [32.9, 77.5, 4, "57% O 2s"], [33.6, 69.7, 2, "68% N 2s, 28% N 2p"], [47.6, 49.0, 6, "97% W 5p", "DFT's"], [83.0, 36.9, 2, "95% W 5s", "DFT's"], [281.8, 435.4, 4, "99% C 1s", "DFT's"], [394.9, 601.3, 4, "100% N 1s", "DFT's"], [523.7, 793.7, 4, "100% O 1s", "DFT's"]], "BEB_cross_section_Å²": {"8 eV": 0.233, "10 eV": 1.48, "12 eV": 2.61, "15 eV": 4.14, "20 eV": 7.51, "30 eV": 12.2, "50 eV": 16.0, "70 eV": 16.9, "100 eV": 16.7, "200 eV": 13.5, "500 eV": 8.15, "1000 eV": 4.99}, "its_peak": {"eV": 76, "Å²": 17.0}, "BEB_rate_coefficient_for_Maxwellian_electrons_m³_per_s": {"kT = 2 eV": 1.5e-15, "kT = 3 eV": 7.4e-15, "kT = 5 eV": 3.3e-14, "kT = 10 eV": 1.4e-13}, "agreement": "Its first level, at 7.39 eV, is 2% below ωB97M-V's vertical ionisation energy without its spin–orbit shift. Its peak is 14% above that on Hartree–Fock's levels, and its rate at kT = 3 eV is 13% above theirs."}, "in_ωB97M-V": {"dipole_moment_D": 6.37, "mean_polarisability_Å³": 14.4}, "atoms_in_ωB97X-D3(BJ)_Å": "W 0.000 0.000 0.000; C -0.228 -0.164 -1.881; O -0.339 -0.286 -3.029; C 1.860 0.133 -0.374; O 2.990 0.188 -0.627; N 0.138 -1.963 0.198; N 0.198 -3.063 0.332", "run_times": ["ωB97X-D3(BJ) relaxations of a neutral species, with its vibrations, and its single points in four functionals and with spin–orbit coupling, and its ions at that structure, its Hartree–Fock orbitals and its dipole in small fields, in PySCF (7 atoms): 2,238 s on 8 vCPUs (AMD EPYC).", "a repeat of a neutral's Hartree–Fock orbitals, in PySCF (7 atoms): 13 s on 16 vCPUs (AMD EPYC).", "ωB97X-D3(BJ) single points of a neutral and its cation, with the neutral's Hartree–Fock orbitals and G0W0 levels, in PySCF (7 atoms): 49 s on 8 vCPUs (AMD EPYC)."]}